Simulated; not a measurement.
{"formula": "V2O3F3", "space_group": "P1", "property": "relaxed structure and formation energy", "method": {"name": "r²SCAN+U (U = 1 eV on V)", "program": "dft", "known_error": "On oxides and halides with a U in our tests, it missed measured formation enthalpies by 0.03 eV per atom and volumes by 1% on average. Its competing phases and elements may have used any of our builds. Put on one zero, their energies agreed within 0.13 meV per atom in nine of ten, but about one magnetic run in fifty ended in another state."}, "notes": ["The hull is built from a list of measured and predicted phases of these elements, in the same method. Most of those were relaxed by a learned potential and then loosely by DFT, which in a few left the potential's cell as it was.", "The energies of the metals with a U, and of O₂, F₂ and Cl₂, each have a shift that is fitted to measured formation enthalpies.", "In our tests on fluorides of Cr and Co, the method favoured the metal's higher valence by about 0.2 eV per metal atom, which bears on the energy above the hull.", "A label such as V1 counts that element's sites, in the structure's order.", "The formation energy is relative to V's fitted energy, O₂'s fitted energy and F₂'s fitted energy.", "The relaxed crystal is itself among the listed phases, one from the Materials Project.", "Its gap is called direct or indirect in the zone of the magnetic cell, which is twice as large as the crystal's primitive cell and folds its bands.", "In our tests on six oxides and oxyhalides of Ti or V with one d electron, the gap in r²SCAN with a U was 0.1 to 0.7 eV too narrow in three, but about 0.8 too wide in the three whose measured gaps are only 0.1 to 0.2 eV.", "r²SCAN+U can choose the wrong magnetic order, or give one to a crystal that really has none.", "A U can give moments to a compound with one d electron that really has none, as it does the metal SrVO₃, and VO₂, whose ions really pair."], "caution": "Some of these results are doubtful; see the notes after them.", "structure": {"cell": {"a": 5.136, "b": 5.149, "c": 12.958, "alpha": 89.13, "beta": 89.32, "gamma": 60.34}, "sites": [["V", "1a", 0, 0, 0], ["V", "1a", 0.0131, 0.9736, 0.5115], ["V", "1a", 0.3123, 0.3375, 0.8409], ["V", "1a", 0.4113, 0.3154, 0.3389], ["V", "1a", 0.6719, 0.6546, 0.6654], ["V", "1a", 0.723, 0.6787, 0.1762], ["O", "1a", 0.0484, 0.5409, 0.7599], ["O", "1a", 0.1428, 0.2282, 0.9272], ["O", "1a", 0.3833, 0.7388, 0.5923], ["O", "1a", 0.4538, 0.5311, 0.2564], ["O", "1a", 0.6006, 0.9645, 0.2567], ["O", "1a", 0.6973, 0.2147, 0.4189], ["O", "1a", 0.7212, 0.0711, 0.9272], ["O", "1a", 0.8149, 0.8816, 0.5907], ["O", "1a", 0.9452, 0.7305, 0.0968], ["F", "1a", 0.0202, 0.3947, 0.2618], ["F", "1a", 0.1168, 0.6284, 0.4223], ["F", "1a", 0.2706, 0.0569, 0.4228], ["F", "1a", 0.2995, 0.6462, 0.9212], ["F", "1a", 0.3893, 0.8583, 0.0908], ["F", "1a", 0.4666, 0.9729, 0.765], ["F", "1a", 0.6256, 0.3854, 0.7598], ["F", "1a", 0.804, 0.3021, 0.0998], ["F", "1a", 0.9623, 0.3122, 0.5896]], "relaxed_in": "r²SCAN+U (U = 1 eV on V)", "before_relaxation": {"source": "a calculated one from the Materials Project", "space_group": "P1", "cell": {"a": 5.115, "b": 5.139, "c": 12.955, "alpha": 88.93, "beta": 89.21, "gamma": 60.48}, "sites": [["V", "1a", 0, 0, 0], ["V", "1a", 0.0099, 0.9703, 0.5116], ["V", "1a", 0.3127, 0.3327, 0.8411], ["V", "1a", 0.4129, 0.3083, 0.3397], ["V", "1a", 0.6698, 0.653, 0.6661], ["V", "1a", 0.7256, 0.6725, 0.1777], ["O", "1a", 0.0394, 0.5389, 0.7614], ["O", "1a", 0.1372, 0.2142, 0.9306], ["O", "1a", 0.3763, 0.7309, 0.5935], ["O", "1a", 0.4622, 0.5279, 0.2582], ["O", "1a", 0.6105, 0.9594, 0.2587], ["O", "1a", 0.7068, 0.2039, 0.4221], ["O", "1a", 0.7125, 0.0681, 0.9296], ["O", "1a", 0.8073, 0.8718, 0.5918], ["O", "1a", 0.9509, 0.7234, 0.0963], ["F", "1a", 0.0301, 0.3843, 0.2631], ["F", "1a", 0.1202, 0.6218, 0.4246], ["F", "1a", 0.2785, 0.05, 0.4259], ["F", "1a", 0.2929, 0.6422, 0.9252], ["F", "1a", 0.3898, 0.8552, 0.0932], ["F", "1a", 0.4577, 0.9636, 0.7661], ["F", "1a", 0.6228, 0.3786, 0.761], ["F", "1a", 0.8051, 0.293, 0.1013], ["F", "1a", 0.9599, 0.3031, 0.5928]]}}, "values": {"formation_energy_eV_per_atom": -2.663, "energy_above_hull_meV_per_atom": 13, "band_gap_eV": 1.21, "gap_is_direct": true, "least_direct_gap_eV": 1.21, "density_g_per_cm3": 3.46, "volume_Å3_per_atom": 12.4, "magnetic_order": "antiferromagnetic", "kind_of_order_is_decided_in_this_method": true, "net_moment_μB_per_formula_unit": 0.0, "dimensions_of_bonding": 3, "is_polar": true, "nearest_neighbours_Å": {"V–O": 1.61, "V–F": 1.86}, "neighbours": {"V1 and V2": "3 O (1 at 1.61 to 1.66 and 2 at 1.90 to 1.98 Å) and 3 F at 1.89 to 2.12 Å [VO₃F₃ octahedron, uneven bonds, angles 79 to 100°]", "V3 and V6": "3 O (2 at 1.62 to 1.66 and 1 at 2.13 to 2.17 Å) and 3 F at 1.86 to 2.04 Å [VO₃F₃ octahedron, uneven bonds, angles 76 to 104°]", "V4": "3 O (1 at 1.62, 1 at 1.66 and 1 at 1.91 Å, the nearest two 103° apart) and 3 F (1 at 1.91, 1 at 2.09 and 1 at 2.10 Å) [VO₃F₃ octahedron, uneven bonds, angles 77 to 103°]", "V5": "3 O (1 at 1.63, 1 at 1.91 and 1 at 2.12 Å) and 3 F (2 at 1.93 and 1 at 1.95 Å) [VO₃F₃ octahedron, uneven bonds, angles 82 to 98°]", "O1, O2, O3, O5, O6, O8 and O9": "2 V (1 at 1.62 to 1.66 and 1 at 1.90 to 2.12 Å) (148 to 172° apart)", "O4 and O7": "2 V (1 at 1.61 to 1.62 and 1 at 2.13 to 2.17 Å) (152 to 158° apart)", "F1": "2 V at 1.87 and 2.10 Å (140° apart)", "F2, F3, F4, F7, F8 and F9": "2 V at 1.89 to 2.09 Å (139 to 157° apart)", "F5": "2 V at 1.86 and 2.12 Å (170° apart)", "F6": "2 V at 1.92 and 1.95 Å (164° apart)"}, "shortest_distances_of_other_pairs_Å": {"V–V": 3.48}, "lowest_mixture_of_other_formulas": [{"formula": "VOF2", "space_group": "Cc", "share_of_atoms": 0.5, "formation_energy_eV_per_atom": -2.88, "structure_is_from": "our own calculations"}, {"formula": "V2O3F4", "space_group": "C2/c", "share_of_atoms": 0.281, "formation_energy_eV_per_atom": -2.61, "structure_is_from": "our own calculations"}, {"formula": "V2O5", "space_group": "P4/n", "share_of_atoms": 0.219, "formation_energy_eV_per_atom": -2.296, "structure_is_from": "our own calculations"}], "energy_above_that_mixture_meV_per_atom": 13}, "notes_on_the_results": {"notes": ["DFT reaches this structure both by itself and after a learned potential has taken the relaxation's first steps. No distortion of lower symmetry was looked for, except any that an order of spins or orbitals brings, so the crystal may be unstable against one.", "Through its 3 O and 3 F, each V shares corners with 6 V (V–O/F–V 139 to 172°).", "The V₂O₅ in the mixture lies 11 meV per atom below a measured form, which is in space group Pmmn (COD 2020756).", "Another structure of this formula, one built by analogy in space group P-1, is large and not calculated here, and lies about 7 meV per atom below the crystal by learned potentials' estimate. The estimate rests on a structure that a learned potential relaxed, and DFT didn't.", "Occupations of the d shells' natural orbitals, out of 1 for each spin, with U = 1 eV on V: V1, majority 0.90, 0.36, 0.31, 0.28, 0.22 and minority 0.31, 0.24, 0.22, 0.21, 0.09; V2, majority 0.91, 0.37, 0.32, 0.28, 0.22 and minority 0.30, 0.22, 0.21, 0.18, 0.09; V3, majority 0.41, 0.37, 0.33, 0.28, 0.27 and minority 0.37, 0.32, 0.28, 0.27, 0.21; V4, majority 0.38, 0.36, 0.33, 0.29, 0.28 and minority 0.36, 0.33, 0.29, 0.28, 0.22. Other sites are left out.", "The electrons with a U may settle in several states, and this is the lowest that a search found in this cell."]}, "run_times": {"relaxation_and_ground_state": ["The learned potential PET-OMat, first guess at the structure, which DFT may not use (24 atoms): 11 s on 4 vCPUs (AMD EPYC).", "r²SCAN+U single point, 48 runs (spin-polarised): from 12 s (48 atoms, 12 k-points, light settings) to 2.2 min (48 atoms, 96 k-points) on 16 vCPUs (Intel Xeon), summing to 28 min.", "r²SCAN+U single point (24 atoms, 40 k-points, light settings): 27 s on 4 vCPUs (AMD EPYC).", "r²SCAN+U search for the lowest filling of the orbitals, 2 runs (24 atoms, 12 k-points, spin-polarised, light settings): 74 to 93 s each on 4 vCPUs (AMD EPYC).", "r²SCAN+U search for the lowest filling of the orbitals (48 atoms, 6 k-points, spin-polarised, light settings): 32 s on 16 vCPUs (AMD EPYC).", "r²SCAN+U relaxation, 5 runs: from 34 s (24 atoms, 40 k-points, 11 steps) to 90 s (48 atoms, 20 k-points, spin-polarised, 9 steps) on 16 vCPUs (Intel Xeon), summing to 5.8 min.", "r²SCAN+U single point with band energies, 2 runs (48 atoms, 96 k-points, spin-polarised): 2.5 min (bands at 37 k-points) and 3.5 min (bands at 81 k-points) on 16 vCPUs (Intel Xeon).", "Together these used 11 vCPU-hours."]}}